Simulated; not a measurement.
{"formula": "CrRh3", "space_group": "Pm-3m", "property": "core-level shift in X-ray photoemission", "of": {"line": "Rh 3d", "reference": "rhodium, in space group 225"}, "method": {"name": "r²SCAN without spin–orbit coupling, with a core electron lifted to the Fermi level on one atom in a supercell of 64 atoms, and the valence electrons relaxed (ΔSCF). Our own script subtracts the reference crystal's result", "program": "VASP 6.6.1", "known_error": "Our only tests on magnets were ten lines of Fe, Co, Ni, NiO, Co₃Sn₂S₂, CuBi₂O₄ and VN (to which r²SCAN gives moments), of which divalent Cu's lay 1.5 eV below the measured one, and the others from 0.7 below to 0.4 above, while in ionic oxides without moments most lines were about 1 eV too high."}, "notes": ["A positive shift is a higher binding energy than the reference's. The initial-state part is from the level's depth in the ground state, and the screening part is positive where the hole is screened less well than in the reference. Satellites, vibrations and surfaces are left out.", "The level's depth is from the crystal's own cell, and the screening part from two runs of the supercell with the same settings, with the hole and without. There the hole's atom is a species of its own, and the others may have softer PAW files.", "The reference was calculated at its measured structure.", "The remaining notes are on the crystal's structure and ground state.", "r²SCAN can give a metal moments that are too large, or that the real one lacks, and can choose the wrong order."], "values": {"binding_energy_from_the_fermi_level_eV": 307.01, "binding_energy_shift_eV": -0.19, "initial_state_part_eV": -0.2, "screening_part_eV": 0.01, "counted_from": "the Fermi level", "reference_counted_from": "the Fermi level"}, "structure": {"cell": {"a": 3.784}, "sites": [["Cr", "1a", 0, 0, 0], ["Rh", "3c", 0, 0.5, 0.5]], "relaxed_in": "r²SCAN", "starting_structure": "a calculated one from the Materials Project"}, "ground_state": {"method": "r²SCAN", "program": "our DFT code", "energy_above_hull_meV_per_atom": 0, "magnetic_order": "antiferromagnetic"}, "notes_on_the_results": {"notes": ["The spins were started in the crystal's antiferromagnetic order. The reference, rhodium, is calculated with no moments allowed, so any shift includes what the moments themselves do.", "The remaining notes are on the crystal's structure and ground state.", "An estimate puts this formula's other structure higher. It rests on a stored DFT result in our DFT code's r²SCAN."]}, "run_times": {"this_property": ["VASP, r²SCAN ground state with its core levels, 2 runs: 19 s (1 atom, 25×25×25 k-mesh) and 94 s (8 atoms, 9×9×9 k-mesh, spin-polarised) on 16 vCPUs.", "VASP, r²SCAN ΔSCF core-level binding energy from a ground state and a core-hole run, 2 runs: 7.0 min (27 atoms, 4×4×4 k-mesh) and 37 min (64 atoms, 3×3×3 k-mesh, spin-polarised) on 16 vCPUs (AMD EPYC).", "Together these used 12 vCPU-hours.", "Its runs, timed or not, include those on its reference."]}}